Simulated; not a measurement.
{"title": "A matched pair for the selective deposition of TaN: Ta(NMe₂)₅, with no inhibitor, on Mo(110) and on SiO₂", "precursor": "Ta(NMe₂)₅ [pentakis(dimethylamido)tantalum]", "series": ["Selective deposition: Ta(NMe₂)₅ [pentakis(dimethylamido)tantalum], with no inhibitor, on two surfaces. The first is each member in turn, and the second is amorphous SiO₂ with 4.1 OH per nm²", "Selective deposition: each precursor, with no inhibitor, on two surfaces. The first is bare Mo(110), and the second is amorphous SiO₂ with 4.1 OH per nm²"], "method": "Plane-wave PAW DFT, on periodic slabs. Learned potentials quenched any glass and proposed the poses and paths, and r²SCAN+rVV10 refined the lowest, so it gives the structures, bond lengths and charges. The other functionals' energies are single points on those structures, with hybrids only where the slab has a gap. A lower pose or path may exist, and only a few sorts of first reaction were searched.", "known_errors": "Such calculations failed our test of whether they predict a measured selectivity. A kinetic rule, which we fixed beforehand, turned their energies into a call of growth on one surface, on the other, or with no selectivity. It was right for 22 of 50 published cases (44%), where always saying “no selectivity” is right for 25. Of the 25 selective cases it got 6 and had 3 backwards, and it called 9 of the other 25 selective. Where all the functionals agreed it was right for 19 of 38. On 24 further cases it got 11, as does that same guess. This tests the slabs, the energies and that rule together, and says nothing of any one energy's accuracy. The simpler comparisons of rates that are given here weren't tested themselves, and neither they nor the methods' agreement should be read as a forecast of whether or where a film grows. Each surface is one small, ideal patch, which is taken to stay as it is. A rate is that of the most reactive site that was found, however scarce, so a face with few such sites can seem as reactive as one with many. Steps, grain boundaries, dirt, later reactions, the precursor's decomposition in the gas and the growth of nuclei are left out, so a ratio of first steps' rates isn't a film's selectivity. This method's transition states missed our check against measurements: r²SCAN+rVV10 put 18 of 19, mostly of small molecules on silicon and metals, lower against the gas than experiments do, and was off by 0.38 eV on average (76% of their mean size, or 3.7 decades in a rate at 250 °C), and rev-vdW-DF2 by 0.30 eV (59%). A second check judged r²SCAN+rVV10's mean errors by pass marks that we fixed beforehand. Its measurements are mostly of small molecules, and its desorptions mostly of weakly bound ones, near 200 K. The 55 free-energy barriers to desorption from metals were 22% off, mostly too high, which passes, but is no better than guessing one value for all (rev-vdW-DF2 was 30% off, mostly too low, and misses). Without Au and Ag r²SCAN+rVV10's error is 32%, which would miss. The 31 on bare oxides and graphite were 18% off, which passes (rev-vdW-DF2 was 29% off, and misses). The 20 prefactors of desorption were 1.5 decades off, mostly too high, which only just passes, but is no better than guessing one value for all. The 16 free-energy barriers to a first reaction on metals were 26% off, mostly too low, which misses (rev-vdW-DF2 was 26% off, mostly too low, and misses). The 14 free-energy barriers to a layer's decomposition on metals were 51% off, mostly too high, which misses, and is no better than guessing one value for all (rev-vdW-DF2 was 50% off, and misses). The worst was four times too high, in a perfect layer that left its fragments no free site, and 3 more layers gave no value. The 10 chances that a precursor reacts at a collision were 4.2 decades off, too high in 8, which misses, and is no better than guessing one value for all (rev-vdW-DF2 was 4.0 decades off, too high in 8, and misses). About half of those references are our estimates from the dose that saturates a face, whereas the calculation is for its best site. The 12 chances that H₂ or CH₄ reacts at a collision with a metal were 1.6 decades off, too high in 12, which passes (rev-vdW-DF2 was 1.0 decades off, too high in 10, and passes). The 43 full layers' densities were 27% off, which misses. On metals the outcome was right for 42 of 43 molecules that react on heating, and 18 of 27 that leave whole, which misses. Another 5 of its slowest cases hadn't ended. No rate was checked for a precursor of Mo, Ru or Hf, on a native oxide, or for any precursor on a layer. The SiO₂ slab isn't in its lowest form. The values here count from the slab as it was prepared, unless they say otherwise.", "definitions": "Energies are electronic ones, in eV, with no zero-point term. A binding energy, a top and a reaction energy count from the surface and the molecule apart, and are negative where they lie lower. A reaction's top is its highest saddle, or what stands in for one, and its products may lie higher still. Its barrier is that top above the whole molecule's bound state, as it's given. No barrier was searched between that state and the gas or a path's start, so the desorption barrier is taken as the binding's size. A reaction's values are those of the site where its path was followed, and its product may lie lower at another. A table of the fastest reaction's rates takes each method's own fastest at each temperature. A star marks what is bound to the surface, and ·H a molecule or ligand that has taken up a hydrogen.", "rates": {"about": "Rates are by transition-state theory, from each named method's energies on r²SCAN+rVV10's structures, with a value for each temperature. The spread is the range of the methods' logarithms. rev-vdW-DF2 and optB88-vdW are close kin, so their agreement shows little. Gases are ideal, with their translation, rigid rotation, symmetry number and spin. Calculated vibrations are r²SCAN+rVV10's harmonic ones, of the whole molecule and of the surface's light atoms that it engages. A small imaginary one counts as real, and any under 50 cm⁻¹ is raised to that. Estimated vibrations come from a rule of ours, which turns a gas's rigid motions into soft vibrations and is fitted to calculated ones, so their prefactors are only typical ones. On 919 calculated states, most of them outside that fit, it misses the free energy's thermal part by 12% on average (about 13-fold in a rate at 280 °C), and by far more with bulky ligands, so it's shifted to match a like calculated state where there is one. Every site is taken to cover 0.2 nm², to match the calculated one, to ignore its neighbours and to trap each molecule that strikes it while it's empty. Desorption follows from that by detailed balance. “At once” marks a constant over kT/h, about 10¹³ s⁻¹, where this theory fails and no spread is given. A reaction's rate is how fast an unreacted site is converted for good, if that were its only reaction. A product can fall back until its by-product leaves, or until a further step uses it up, which is assumed to take a second. Only the time that a site spends unreacted is counted, so a rate can exceed that step's. An H atom that splits off an arriving molecule on a metal is assumed not to return. The rate includes the wait for a molecule, so it can't exceed the collisions, and methods that all reach that limit may still differ on the barrier. Tunnelling, other conformers and a weakly bound molecule's free gliding are left out, so the spread isn't the whole error. These are single steps on an ideal face, and not rates of growth.", "celsius": [150, 250, 350], "pressures_Pa": {"precursor": 10}}, "surfaces": {"Mo(110)": {"is": "bare Mo(110)", "work_function_eV": {"r²SCAN+rVV10": 4.74}}, "SiO₂": {"is": "amorphous SiO₂ with 4.1 OH per nm²", "note": "This is one patch of 1.5 nm² of one glass, whose sites differ from each other and from other patches'. It has strained small rings, and hollows about 5 Å deep.", "slab's_band_edges_from_the_vacuum_eV": {"r²SCAN+rVV10": {"highest_filled": -8.15, "lowest_empty": -1.93}, "HSE06-D3(BJ)": {"highest_filled": -9.09, "lowest_empty": -1.75}}}}, "precursor_on_the_clean_surfaces": {"Mo(110)": {"cell": "1.12 nm², 64 atoms before the gas, 3×3 k-points and 510 eV", "doubts": ["Some of these results are doubtful; see the notes after them."], "whole_molecule": {"held_by": "4 bonds between its Ta and the face's Mo, 3 bonds between its N and the face's Mo and 1 bond between its C and the face's Mo", "shortest_distances_Å": {"its Ta to the face's Mo": 2.87, "its N to the face's Mo": 2.19, "its C to the face's Mo": 2.6}, "its_most_stretched_bond": "Ta–N, by 23%", "bader_charge_of_the_bound_molecule_e": -0.99, "binding_energy_eV": {"r²SCAN+rVV10": -2.59, "rev-vdW-DF2": -2.11, "optB88-vdW": -2.02, "spread": "0.57 eV (22%)"}, "vibrations": "calculated", "desorption": {"log10_prefactor_per_second_at_250_C": 22.3, "log10_rate_constant_per_second": {"r²SCAN+rVV10": [-9.6, -3.5, 0.6], "rev-vdW-DF2": [-3.8, 1.2, 4.5], "optB88-vdW": [-2.8, 2.0, 5.3], "spread": [6.8, 5.5, 4.7]}}}, "fastest_reaction_by_r²SCAN+rVV10_at_250_C": {"equation": "Ta(NMe₂)₅ → TaC₈H₂₃N₄* + C₂H₆N* + H*, in which further bonds part too", "doubts": ["Some of these results are doubtful; see the notes after them."], "sort": "scission of one of its C–H bonds", "lengths_at_its_top_Å": {"C–H, parting": 1.51}, "bader_charge_of_the_gas's_atoms_at_its_end_e": -1.86, "barrier_eV": {"r²SCAN+rVV10": 0.3, "rev-vdW-DF2": 0.27}, "top_eV": {"r²SCAN+rVV10": -2.29, "rev-vdW-DF2": -1.84, "optB88-vdW": -1.65, "spread": "0.64 eV (28%)"}, "reaction_energy_eV": {"r²SCAN+rVV10": -4.78, "rev-vdW-DF2": -4.2, "optB88-vdW": -4.08, "spread": "0.70 eV (15%)"}, "vibrations": "calculated", "log10_prefactor_per_second_at_250_C": 13.3, "notes_on_the_results": {"doubts": ["Another proposed path, which might be lower, came to nothing in DFT.", "Bonds other than its own changed too, and the energies include that.", "Its reaction energy is that of a lower form of the product, to which no way was calculated."]}}, "log10_rate_of_the_fastest_reaction_per_site_per_second": {"r²SCAN+rVV10": [4.1, 4.1, 4.0], "rev-vdW-DF2": [4.1, 4.1, 4.0], "optB88-vdW": [4.1, 4.1, 4.0], "spread": [0.0, 0.0, 0.0]}, "other_reactions": [{"equation": "Ta(NMe₂)₅ → TaC₈H₂₄N₄* + C₂H₆N*", "no_result": "DFT followed it, but its top, its product or its rate was unsound, so its values are left out. As calculated it wasn't clearly faster than those that are given, though it might be."}, {"equation": "Ta(NMe₂)₅ → Ta(NMe₂)₄* + NMe₂*", "no_result": "DFT followed it, but its top, its product or its rate was unsound, so its values are left out. As calculated it wasn't clearly faster than those that are given, though it might be."}], "notes_on_the_results": {"doubts": ["The bound molecule has a bond far longer than in the gas (Ta–N, by 23%), so it's only loosely called whole."]}}, "SiO₂": {"cell": "1.45 nm², 101 atoms before the gas, 1×1 k-points and 540 eV", "whole_molecule": {"held_by": "2 hydrogen bonds between its N and the face's H", "shortest_distances_Å": {"its N to the face's H": 1.66}, "its_most_stretched_bond": "Ta–N, by 6%", "bader_charge_of_the_bound_molecule_e": 0.17, "binding_energy_eV": {"r²SCAN+rVV10": -1.24, "rev-vdW-DF2": -1.12, "optB88-vdW": -1.49, "HSE06-D3(BJ)": -1.28, "ωB97M-V": -1.2, "spread": "0.37 eV (30%)"}, "vibrations": "calculated", "desorption": {"log10_prefactor_per_second_at_250_C": 19.8, "log10_rate_constant_per_second": {"r²SCAN+rVV10": [5.8, 8.5, 10.3], "rev-vdW-DF2": [7.3, 9.7, 11.3], "optB88-vdW": [2.9, 6.1, 8.3], "HSE06-D3(BJ)": [5.3, 8.1, 10.0], "ωB97M-V": [6.3, 8.9, 10.6], "spread": [4.4, 3.6, 3.0]}}}, "fastest_reaction_by_r²SCAN+rVV10_at_250_C": {"equation": "O–H* + Ta(NMe₂)₅ → O–Ta(NMe₂)₄* + HNMe₂", "doubts": ["Some of these results are doubtful; see the notes after them."], "sort": "exchange of its NMe₂ with the face's O–H", "lengths_at_its_top_Å": {"O–H, parting": 1.13, "H–N, forming": 1.36, "Ta–O, forming": 3.22}, "barrier_eV": {"r²SCAN+rVV10": 0.02, "rev-vdW-DF2": 0.03, "optB88-vdW": 0.03, "HSE06-D3(BJ)": 0.04, "ωB97M-V": 0.05, "spread": "0.03 eV"}, "top_eV": {"r²SCAN+rVV10": -1.22, "rev-vdW-DF2": -1.09, "optB88-vdW": -1.46, "HSE06-D3(BJ)": -1.24, "ωB97M-V": -1.15, "spread": "0.37 eV (30%)"}, "reaction_energy_with_the_by_product_in_the_gas_eV": {"r²SCAN+rVV10": -1.57, "rev-vdW-DF2": -1.45, "optB88-vdW": -1.75, "HSE06-D3(BJ)": -1.73, "ωB97M-V": -1.64, "spread": "0.30 eV (19%)"}, "vibrations": "calculated", "log10_prefactor_per_second_at_250_C": 12.9, "notes_on_the_results": {"doubts": ["Another proposed path, which might be lower, came to nothing in DFT."]}}, "log10_rate_of_the_fastest_reaction_per_site_per_second": {"r²SCAN+rVV10": [4.1, 4.1, 4.0], "rev-vdW-DF2": [4.1, 4.1, 4.0], "optB88-vdW": [4.1, 4.1, 4.0], "HSE06-D3(BJ)": [4.1, 4.1, 4.0], "ωB97M-V": [4.1, 4.1, 4.0], "spread": [0.0, 0.0, 0.0]}}}, "comparison": {"about": "These are calculated steps on ideal slabs, and no forecast of whether or where a film grows, even where the methods agree. A rule that we built on such steps called 22 of 50 published cases of selective deposition rightly (44%), where always saying “no selectivity” gets 25. What follows comes from the same states as the rates above. The precursor's uptake is how often an empty site gains it for at least a second. Where the bound molecule stays that long, every collision is assumed to count, less any that a calculated saddle before that state turns back. Otherwise it's the collisions times the chance of its likeliest reaction that leaves its central atom there. It has a range where a product can fall back or carry that atom off, or where the whole molecule, if it ignored its neighbours, would fill most sites but leaves within a second, as the further step that uses that state up takes a second or no time. Where r²SCAN+rVV10 has a by-product leave within that second, its calculated exit is the further step, and gives no range.", "log10_of_the_precursor's_uptake_on_Mo(110)_over_that_on_SiO₂": {"r²SCAN+rVV10": [0.0, 0.0, 0.0], "rev-vdW-DF2": [0.0, 0.0, 0.0], "optB88-vdW": [0.0, 0.0, 0.0], "spread": [0.0, 0.0, 0.0]}, "at_250_C": "By r²SCAN+rVV10, on Mo(110) the precursor binds by 2.6 eV and stays, and is assumed to be taken up at every collision, which is an upper limit, as any barrier on its way in is left out. On Mo(110) its bound state already has a bond far longer than in the gas, and so is partly reacted. On SiO₂ the precursor is taken up by reacting (O–H* + Ta(NMe₂)₅ → O–Ta(NMe₂)₄* + HNMe₂), at about 10^4 s⁻¹. Its calculated uptake is within tenfold on the two by all 3 methods. It's over 1 s⁻¹ on both by all 3 methods."}, "run_times": {"about": "Measured hours of all the calculations that this pair draws on, most of which other records share. A card is a GPU.", "programs": ["dft", "dft", "PET-MAD-S 1.6.0", "simple-dftd3 1.7"], "r²SCAN+rVV10": {"core_hours": 1046.37}, "rev-vdW-DF2": {"core_hours": 54.8}, "optB88-vdW": {"core_hours": 50.63}, "HSE06-D3(BJ)": {"core_hours": 6.73}, "ωB97M-V": {"core_hours": 11.7, "card_hours": 0.01}, "searches, and other runs": {"core_hours": 180.35, "card_hours": 0.06}}}